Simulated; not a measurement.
{"formula": "Na3SbS3", "space_group": "P2_13", "property": "Bader charges", "method": {"name": "r²SCAN, with Bader's analysis of the density", "program": "our DFT code", "known_error": "In our tests on over 100 crystals, our DFT code's and VASP's mean charges of an element differed by 0.01 e in the median, and by about 0.3 e at most, in perchlorates, where our DFT code's match a calculation with all the electrons."}, "notes": ["A Bader charge is not an oxidation state: in a salt it's usually smaller, and in an alloy it also counts how the atoms share the space.", "Our own script averages the atoms' charges, and gives any maximum of the density on a bond between two like atoms of a non-metal or metalloid to those atoms.", "The values leave out spin–orbit coupling.", "The remaining notes are on the crystal's structure and ground state.", "A real form can lie above another if it is made at high pressure or temperature. DFT can also misrank two forms, as r²SCAN puts rutile above anatase, and hcp Co above bcc.", "The gap in r²SCAN is typically 20 to 30% too narrow, by our tests."], "values": {"mean_charges_e": {"Na": 0.86, "Sb": 1.11, "S": -1.23}, "mean_basin_volumes_Å3": {"Na": 9.8, "Sb": 25.9, "S": 35.8}}, "structure": {"cell": {"a": 8.661}, "sites": [["Na", "4a", 0.0603, 0.0603, 0.0603], ["Na", "4a", 0.5691, 0.5691, 0.5691], ["Na", "4a", 0.8261, 0.8261, 0.8261], ["Sb", "4a", 0.2843, 0.2843, 0.2843], ["S", "12b", 0.0146, 0.2496, 0.3574]], "relaxed_in": "r²SCAN", "starting_structure": "a calculated one from the Materials Project"}, "ground_state": {"method": "r²SCAN", "program": "our DFT code", "energy_above_hull_meV_per_atom": 8, "magnetic_order": "none"}, "notes_on_the_results": {"notes": ["The remaining notes are on the crystal's structure and ground state.", "The crystal lies 8 meV per atom above another structure of this formula, one built by analogy with a form of Na₃SbO₃, in space group I-43m."]}, "run_times": {"this_property": ["Our DFT code, r²SCAN single point with Bader charges (28 atoms, 54 k-points): 32 s on 4 vCPUs (AMD EPYC)."]}}